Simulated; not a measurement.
{"material": "amorphous Sn₇₃W₁₆In₁₁ oxide", "family": "amorphous oxide semiconductors", "design": {"base": "Sn", "second": "In", "second_percent": 11, "third": "W", "third_percent": 16, "fourth": null, "fourth_percent": 0}, "nominal_atomic_percent": {"In": 3.54, "O": 67.79, "Sn": 23.51, "W": 5.15}, "method": "One cell of this glass, which learned potentials quenched from the melt and DFT then relaxed. One cell's values scatter about the glass's. Springs kept the hot anions from pairing. So fast a quench leaves more disorder than a real glass has, and the composition may really crystallise or unmix. VASP then calculated the cells in r²SCAN+rVV10 at one k-point, without spin. A cell counts as relaxed if no force is over 0.15 eV/Å. A learned potential proposes how the ions follow a strain or a field, and directions in which it slides are pinned. That can leave one cell's modulus a fifth too high. The moduli are Voigt's averages, an upper bound. Neighbours are counted within 1.32 times the cation's usual distance to its three nearest anions, and their means are over the cations. The mean bond length averages each kind of bond's median. The formation energy is from the elements' crystals and molecules, whose runs had their own cutoff and k-meshes, with no correction. The electrons' responses are plain r²SCAN's. ε∞ is from our DFT code, by perturbation theory on a 3×3×3 mesh, with the cells as VASP had relaxed them. The ions' part of κ is VASP's, with Born charges from a finite field at one k-point. The spectrum is VASP's, of independent electrons on a 3×3×3 mesh, with the empty bands raised by HSE06's shift. Tauc's line is fitted where α is 30,000 to 200,000 per cm, and no gap is given where it ends well below the cells' lowest transitions. The index is at 633 nm, from our DFT code's ε∞, with that spectrum's dispersion.", "check_against_measurements": {"summary": "Against measurements on dense films and bulk glasses of oxides and oxynitrides, this method's mean error, and its root-mean-square error in a change, were: density 1% low and 5% (45 cases); Young's modulus 18% low and 21% (29 cases); index 1% high and 3% (34 cases); dielectric constant κ 3% low and 37% (76 cases); Tauc gap 13% low and 23% (31 cases, and 1 with no value). Over amorphous materials of all sorts, they were 1% high and 2% for 50 bond lengths, and 1% high and 13% for 53 coordination numbers. No formation energy or thermal conductivity was compared. Those cases had ε∞ from VASP's finite field at one k-point, so the index and κ with our DFT code's ε∞ haven't been compared with measurements.", "properties": {"density": {"bar": "met", "least_change_taken_as_resolved": "12%"}, "Young's modulus": {"bar": "missed, with an error in a change of 21% (23% among films), against a bar of 11% and 64% for predicting no change", "least_change_taken_as_resolved": "26%"}, "refractive index": {"bar": "missed, with an error in a change of 4.1% among films, against a bar of 3.5% and 19% for predicting no change", "least_change_taken_as_resolved": "7%"}, "dielectric constant κ": {"bar": "missed, with an error in a change of 37% (45% among films), against a bar of 15% and 90% for predicting no change", "least_change_taken_as_resolved": "57%"}, "mean bond length": {"bar": "missed, with an error in a change of 2.7% among films, against a bar of 2% and 22% for predicting no change", "least_change_taken_as_resolved": "4%"}, "mean coordination number": {"bar": "missed, with an error in a change of 13% (15% among films), against a bar of 10% and 69% for predicting no change", "least_change_taken_as_resolved": "17%"}}}, "atoms_in_the_cell": {"In": 4, "O": 69, "Sn": 24, "W": 5}, "density_g_per_cm3": 6.743, "youngs_modulus_gpa": 117.254, "mean_coordination": 5.909, "mean_bond_length_angstrom": 2.059, "formation_energy_ev_per_atom": -1.832, "static_dielectric_constant": 16.365, "refractive_index": 2.12, "tauc_gap_ev": 2.914, "bulk_modulus_gpa": 102.677, "shear_modulus_gpa": 44.765, "electronic_dielectric_constant": 4.286, "hse06_gap_between_levels_at_gamma_ev": 2.641, "failures": [], "structure_from_the_learned_potential": {"cubic_cell_side_angstrom": 11.026, "positions_angstrom": {"In": [[2.579, 3.884, 10.383], [7.725, 2.551, 9.345], [3.601, 6.982, 3.847], [8.295, 6.685, 9.544]], "O": [[0.191, 10.638, 10.476], [10.187, 5.731, 9.652], [9.361, 0.023, 1.319], [7.729, 10.405, 8.256], [4.779, 5.638, 7.706], [2.411, 2.27, 8.809], [4.181, 3.2, 6.483], [8.506, 3.966, 3.113], [3.489, 2.965, 0.949], [10.345, 5.565, 4.949], [4.215, 5.278, 10.47], [6.253, 5.132, 2.111], [5.209, 0.861, 7.769], [3.016, 8.811, 6.416], [6.419, 10.548, 2.303], [8.412, 5.669, 0.655], [10.072, 4.241, 7.468], [4.711, 3.206, 8.977], [10.444, 9.849, 7.973], [4.15, 0.585, 2.04], [2.42, 10.251, 8.771], [1.055, 7.422, 7.583], [7.84, 4.496, 5.84], [1.232, 0.693, 3.643], [1.579, 7.812, 3.658], [7.431, 6.562, 3.996], [0.381, 9.107, 1.849], [6.182, 6.536, 9.954], [0.812, 10.282, 5.676], [8.92, 3.082, 0.066], [5.598, 7.717, 1.524], [5.033, 0.008, 5.057], [6.258, 2.27, 1.915], [0.329, 3.076, 10.121], [1.497, 1.095, 0.893], [0.518, 7.858, 10.845], [10.79, 5.741, 2.128], [5.582, 9.352, 7.303], [10.148, 2.562, 4.783], [6.96, 9.206, 4.778], [3.17, 6.735, 1.679], [6.571, 0.956, 10.208], [1.444, 3.177, 6.102], [8.546, 8.506, 1.857], [7.334, 4.658, 8.681], [1.805, 4.846, 8.541], [2.553, 5.856, 5.579], [1.606, 3.679, 3.459], [9.772, 9.67, 4.121], [3.07, 7.32, 9.241], [4.32, 8.965, 3.675], [5.341, 9.164, 10.489], [10.846, 3.063, 1.647], [1.358, 5.435, 0.125], [8.839, 6.821, 7.328], [3.775, 2.33, 3.909], [9.224, 0.329, 6.014], [3.07, 9.16, 0.757], [6.4, 2.838, 4.721], [4.014, 0.556, 10.263], [7.665, 0.867, 3.928], [6.294, 3.546, 10.729], [8.113, 2.0, 7.391], [8.716, 8.578, 10.099], [4.539, 5.052, 4.132], [11.011, 1.439, 7.432], [2.695, 0.924, 6.483], [9.388, 1.162, 9.46], [4.882, 7.405, 5.602]], "Sn": [[7.502, 3.796, 1.33], [10.571, 4.092, 3.424], [3.316, 6.96, 7.083], [9.987, 9.258, 0.368], [1.359, 9.419, 7.386], [1.225, 7.183, 1.669], [5.605, 1.249, 3.559], [8.231, 2.085, 5.394], [4.383, 7.317, 10.88], [2.243, 10.646, 10.674], [5.097, 1.867, 0.292], [8.261, 10.185, 3.037], [7.394, 6.89, 2.027], [4.766, 9.606, 1.798], [10.437, 4.652, 0.318], [0.71, 1.32, 5.533], [2.441, 1.946, 2.448], [3.019, 3.977, 4.975], [6.531, 4.79, 4.138], [5.813, 10.447, 9.081], [1.054, 6.569, 9.39], [0.695, 3.21, 8.067], [10.493, 1.435, 0.251], [0.646, 9.614, 3.772]], "W": [[5.535, 4.863, 9.134], [9.266, 0.17, 7.827], [3.746, 1.853, 7.559], [9.284, 5.398, 6.386], [5.367, 9.258, 5.496]]}}, "structure_relaxed_by_dft": {"cubic_cell_side_angstrom": 10.95, "positions_angstrom": {"In": [[2.503, 3.842, 10.379], [7.64, 2.493, 9.276], [3.557, 6.888, 3.796], [8.21, 6.676, 9.445]], "O": [[0.177, 10.614, 10.404], [10.103, 5.753, 9.56], [9.274, 0.071, 1.344], [7.716, 10.332, 8.072], [4.765, 5.523, 7.616], [2.385, 2.31, 8.8], [4.109, 3.062, 6.478], [8.437, 3.924, 3.12], [3.495, 2.98, 0.999], [10.293, 5.623, 4.888], [4.169, 5.182, 10.35], [6.197, 5.107, 2.116], [5.212, 0.731, 7.693], [3.105, 8.731, 6.349], [6.362, 10.47, 2.311], [8.348, 5.62, 0.648], [10.02, 4.291, 7.382], [4.809, 3.075, 8.847], [10.438, 9.781, 7.896], [4.102, 0.574, 2.0], [2.457, 10.17, 8.724], [1.089, 7.387, 7.469], [7.784, 4.478, 5.817], [1.149, 0.713, 3.595], [1.565, 7.741, 3.589], [7.44, 6.504, 4.001], [0.354, 9.087, 1.803], [6.122, 6.491, 9.874], [0.85, 10.172, 5.601], [8.834, 3.046, 0.066], [5.578, 7.654, 1.528], [4.979, 10.902, 5.066], [6.218, 2.229, 1.954], [0.282, 3.108, 10.039], [1.474, 1.172, 0.864], [0.5, 7.874, 10.709], [10.692, 5.778, 2.099], [5.584, 9.122, 7.304], [10.084, 2.637, 4.747], [6.91, 9.1, 4.731], [3.165, 6.683, 1.605], [6.548, 0.874, 10.181], [1.404, 3.128, 6.036], [8.478, 8.462, 1.82], [7.322, 4.638, 8.647], [1.82, 4.863, 8.458], [2.512, 5.786, 5.542], [1.619, 3.708, 3.412], [9.684, 9.495, 4.119], [3.071, 7.279, 9.172], [4.263, 8.872, 3.662], [5.225, 9.128, 10.454], [10.75, 3.099, 1.639], [1.326, 5.443, 0.118], [8.746, 6.875, 7.252], [3.719, 2.243, 3.931], [9.366, 0.434, 5.905], [2.97, 9.136, 0.816], [6.324, 2.823, 4.73], [3.933, 0.661, 10.119], [7.61, 0.847, 3.966], [6.228, 3.498, 10.689], [8.085, 1.99, 7.321], [8.572, 8.592, 9.995], [4.482, 4.963, 4.089], [0.014, 1.448, 7.465], [2.608, 0.849, 6.526], [9.297, 1.104, 9.409], [4.895, 7.253, 5.521]], "Sn": [[7.436, 3.748, 1.353], [10.52, 4.141, 3.397], [3.315, 6.86, 7.036], [9.868, 9.249, 0.336], [1.445, 9.374, 7.297], [1.225, 7.186, 1.597], [5.548, 1.211, 3.592], [8.191, 2.149, 5.338], [4.372, 7.218, 10.807], [2.217, 10.607, 10.612], [5.063, 1.804, 0.339], [8.194, 10.104, 3.054], [7.364, 6.839, 2.034], [4.717, 9.518, 1.799], [10.319, 4.672, 0.302], [0.597, 1.281, 5.508], [2.402, 1.961, 2.446], [2.997, 3.9, 4.977], [6.467, 4.769, 4.142], [5.87, 10.291, 9.003], [1.043, 6.564, 9.289], [0.71, 3.242, 7.991], [10.393, 1.472, 0.264], [0.627, 9.539, 3.719]], "W": [[5.505, 4.759, 9.067], [9.276, 0.19, 7.748], [3.72, 1.725, 7.599], [9.214, 5.453, 6.313], [5.323, 9.12, 5.486]]}}, "run_times": ["r²SCAN response to a field in our DFT code, 4 runs (98 to 102 atoms): 29 to 39 s each on one H100."]}